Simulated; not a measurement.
{"series": "The ions of Ru(CO)₄₋ₙ(PF3)ₙ, in the gas", "what_changes": "the number of CO ligands that PF3 replaces, n", "about": "These values are gathered from the members' own records, and the series may have further members that aren't given here. A pair of members is compared in the methods that have both. The methods disagree on it if two put it in opposite orders, each by more than any stated margin, and it's otherwise too close to tell if one is within that margin. Signs are counted likewise. A percentage is null where the mean size is within the margin. Agreement between methods doesn't show that they're right.", "quantities": [{"quantity": "the vertical ionisation energy, in eV", "methods_and_checks": ["Single points in PySCF, in a triple-zeta basis with diffuse functions (quadruple zeta for CCSD(T)), on ωB97X-D3(BJ) structures, with a shared spin–orbit shift and, unless the value is vertical, zero-point energy. A member may never have been made. The check that follows covers only the members that are marked as within it. On 24 measured vertical ionisation energies of transition metals' compounds (d⁰ and d¹⁰ halides and oxides, metallocenes and two carbonyls), ωB97M-V is off by a mean of 0.22 eV (2.3%), which passes the limit of 5% that was set beforehand, as do its trends."], "members": [{"member": "Ru(CO)4", "ωB97M-V": 8.12, "PBE0-D3(BJ)": 8.32, "r²SCAN-D4": 8.47, "B2GP-PLYP-D3(BJ)": 8.61, "CCSD(T)": 8.35}, {"member": "Ru(CO)3(PF3)", "ωB97M-V": 8.29, "PBE0-D3(BJ)": 8.41, "r²SCAN-D4": 8.46, "B2GP-PLYP-D3(BJ)": 8.69}, {"member": "Ru(PF3)4", "ωB97M-V": 8.51, "PBE0-D3(BJ)": 8.46, "r²SCAN-D4": 8.36, "B2GP-PLYP-D3(BJ)": 8.83}], "agreement": {"margin": 0.05, "all methods": {"on_each_member's_sign": {"agree": 3, "disagree": 0}, "on_each_pair's_order": {"agree": 0, "disagree": 2, "too_close_to_tell": 1}}, "PBE0-D3(BJ) against ωB97M-V": {"on_each_member's_sign": {"agree": 3, "disagree": 0}, "on_each_pair's_order": {"agree": 2, "disagree": 0, "too_close_to_tell": 1}, "mean_difference": 0.09, "mean_absolute_difference_as_percent_of_the_mean_size": 1.5, "mean_absolute_difference_in_changes_between_members_as_percent_of_their_mean_size": 64.1}, "r²SCAN-D4 against ωB97M-V": {"on_each_member's_sign": {"agree": 3, "disagree": 0}, "on_each_pair's_order": {"agree": 0, "disagree": 2, "too_close_to_tell": 1}, "mean_difference": 0.123, "mean_absolute_difference_as_percent_of_the_mean_size": 2.7, "mean_absolute_difference_in_changes_between_members_as_percent_of_their_mean_size": 128.2}, "B2GP-PLYP-D3(BJ) against ωB97M-V": {"on_each_member's_sign": {"agree": 3, "disagree": 0}, "on_each_pair's_order": {"agree": 3, "disagree": 0}, "mean_difference": 0.403, "mean_absolute_difference_as_percent_of_the_mean_size": 4.9, "mean_absolute_difference_in_changes_between_members_as_percent_of_their_mean_size": 43.6}}}, {"quantity": "the adiabatic ionisation energy, in eV", "methods_and_checks": ["Single points in PySCF, in a triple-zeta basis with diffuse functions (quadruple zeta for CCSD(T)), on ωB97X-D3(BJ) structures, with a shared spin–orbit shift and, unless the value is vertical, zero-point energy. A member may never have been made. Each ion has the lowest form that any start reached. Other isomers weren't searched for, and may lie lower. The check that follows covers only the members that are marked as within it. On 23 measured adiabatic ionisation energies of transition metals' compounds (small oxides, carbonyls, Cp compounds and three monofluorides), ωB97M-V is off by a mean of 0.22 eV (2.9%), which passes the limit of 5% that was set beforehand, as do its trends."], "members": [{"member": "Ru(CO)4", "ωB97M-V": 7.14, "PBE0-D3(BJ)": 7.47, "r²SCAN-D4": 7.72, "B2GP-PLYP-D3(BJ)": 7.79, "CCSD(T)": 7.47}, {"member": "Ru(CO)3(PF3)", "ωB97M-V": 7.25, "PBE0-D3(BJ)": 7.48, "r²SCAN-D4": 7.67, "B2GP-PLYP-D3(BJ)": 7.8}, {"member": "Ru(PF3)4", "ωB97M-V": 7.39, "PBE0-D3(BJ)": 7.43, "r²SCAN-D4": 7.5, "B2GP-PLYP-D3(BJ)": 7.82}], "agreement": {"margin": 0.05, "all methods": {"on_each_member's_sign": {"agree": 3, "disagree": 0}, "on_each_pair's_order": {"agree": 0, "disagree": 2, "too_close_to_tell": 1}}, "PBE0-D3(BJ) against ωB97M-V": {"on_each_member's_sign": {"agree": 3, "disagree": 0}, "on_each_pair's_order": {"agree": 0, "disagree": 0, "too_close_to_tell": 3}, "mean_difference": 0.2, "mean_absolute_difference_as_percent_of_the_mean_size": 2.8, "mean_absolute_difference_in_changes_between_members_as_percent_of_their_mean_size": 116.0}, "r²SCAN-D4 against ωB97M-V": {"on_each_member's_sign": {"agree": 3, "disagree": 0}, "on_each_pair's_order": {"agree": 0, "disagree": 2, "too_close_to_tell": 1}, "mean_difference": 0.37, "mean_absolute_difference_as_percent_of_the_mean_size": 5.1, "mean_absolute_difference_in_changes_between_members_as_percent_of_their_mean_size": 188.0}, "B2GP-PLYP-D3(BJ) against ωB97M-V": {"on_each_member's_sign": {"agree": 3, "disagree": 0}, "on_each_pair's_order": {"agree": 0, "disagree": 0, "too_close_to_tell": 3}, "mean_difference": 0.543, "mean_absolute_difference_as_percent_of_the_mean_size": 7.5, "mean_absolute_difference_in_changes_between_members_as_percent_of_their_mean_size": 88.0}}}, {"quantity": "the adiabatic electron affinity, in eV", "methods_and_checks": ["Single points in PySCF, in a triple-zeta basis with diffuse functions (quadruple zeta for CCSD(T)), on ωB97X-D3(BJ) structures, with a shared spin–orbit shift and, unless the value is vertical, zero-point energy. A member may never have been made. Each ion has the lowest form that any start reached. Other isomers weren't searched for, and may lie lower. The check that follows covers only the members that are marked as within it. On 36 measured adiabatic electron affinities of transition metals' compounds (mostly oxides and carbonyls, with only two halides), ωB97M-V is off by a mean of 0.20 eV (9.8%), which passes the limit of 12% that was set beforehand, as do its trends."], "members": [{"member": "Ru(CO)4", "ωB97M-V": 1.7, "PBE0-D3(BJ)": 1.93, "r²SCAN-D4": 2.12, "B2GP-PLYP-D3(BJ)": 1.96, "CCSD(T)": 1.79}, {"member": "Ru(CO)3(PF3)", "ωB97M-V": 1.99, "PBE0-D3(BJ)": 2.16, "r²SCAN-D4": 2.31, "B2GP-PLYP-D3(BJ)": 2.24}, {"member": "Ru(PF3)4", "ωB97M-V": 2.9, "PBE0-D3(BJ)": 2.92, "r²SCAN-D4": 2.96, "B2GP-PLYP-D3(BJ)": 3.0}], "agreement": {"margin": 0.05, "all methods": {"on_each_member's_sign": {"agree": 3, "disagree": 0}, "on_each_pair's_order": {"agree": 3, "disagree": 0}}, "PBE0-D3(BJ) against ωB97M-V": {"on_each_member's_sign": {"agree": 3, "disagree": 0}, "on_each_pair's_order": {"agree": 3, "disagree": 0}, "mean_difference": 0.14, "mean_absolute_difference_as_percent_of_the_mean_size": 6.4, "mean_absolute_difference_in_changes_between_members_as_percent_of_their_mean_size": 17.5}, "r²SCAN-D4 against ωB97M-V": {"on_each_member's_sign": {"agree": 3, "disagree": 0}, "on_each_pair's_order": {"agree": 3, "disagree": 0}, "mean_difference": 0.267, "mean_absolute_difference_as_percent_of_the_mean_size": 12.1, "mean_absolute_difference_in_changes_between_members_as_percent_of_their_mean_size": 30.0}, "B2GP-PLYP-D3(BJ) against ωB97M-V": {"on_each_member's_sign": {"agree": 3, "disagree": 0}, "on_each_pair's_order": {"agree": 3, "disagree": 0}, "mean_difference": 0.203, "mean_absolute_difference_as_percent_of_the_mean_size": 9.3, "mean_absolute_difference_in_changes_between_members_as_percent_of_their_mean_size": 13.3}}}, {"quantity": "the peak of the total cross section for ionisation by electrons, in Å²", "methods_and_checks": ["The binary-encounter-Bethe (BEB) model, on PySCF's Hartree–Fock orbitals with its threshold moved to DFT's ionisation energy, or on G₀W₀'s levels from ωB97X-D3(BJ). Both have core potentials beyond Ne. On 1 measured peak cross section of a transition metal's compound, BEB on Hartree–Fock's levels is off by 0.30 Å² (2.0%), but that is too few to judge."], "members": [{"member": "Ru(CO)4", "BEB on Hartree–Fock's levels": 15.4, "BEB on G₀W₀'s levels": 18.2}, {"member": "Ru(CO)3(PF3)", "BEB on Hartree–Fock's levels": 17.3, "BEB on G₀W₀'s levels": 20.8}, {"member": "Ru(PF3)4", "BEB on Hartree–Fock's levels": 23.9, "BEB on G₀W₀'s levels": 29.3}], "agreement": {"BEB on G₀W₀'s levels against BEB on Hartree–Fock's levels": {"on_each_member's_sign": {"agree": 3, "disagree": 0}, "on_each_pair's_order": {"agree": 3, "disagree": 0}, "mean_difference": 3.9, "mean_absolute_difference_as_percent_of_the_mean_size": 20.7, "mean_absolute_difference_in_changes_between_members_as_percent_of_their_mean_size": 30.6}}}, {"quantity": "the mean static electronic polarisability, in Å³", "methods_and_checks": ["ωB97M-V without its VV10 term, in PySCF, with all electrons in x2c-TZVPPall and diffuse functions. The polarisability is the electronic part alone, from the dipole in small static fields. The check that follows covers only the members that are marked as within it. On 16 measured polarisabilities (of hydrides, halides, three metallocenes and OsO4), ωB97M-V is off by a mean of 0.31 Å³ (3.6%), which passes the limit of 6% that was set beforehand, as do its trends."], "members": [{"member": "Ru(CO)4", "ωB97M-V": 15.3}, {"member": "Ru(CO)3(PF3)", "ωB97M-V": 16.2}, {"member": "Ru(PF3)4", "ωB97M-V": 19.7}]}]}